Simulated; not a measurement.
{"title": "Diffusion of Al through Cu, by vacancies", "series": ["Al in elemental metals, on the host's site", "Guests in Cu, on the host's site"], "method": "Plane-wave PAW DFT in our DFT code, in a neutral periodic cell of the ideal crystal, of fixed size, at 0 K, with no zero-point energy or spin–orbit coupling. The learned potential PET-MAD-S 1.6 proposed starting structures, and gives none of the values. r²SCAN relaxed them with quicker settings: a 2×2×2 k-mesh, a smearing of 0.2 eV, coarser grids, larger cores for a host's late metals, and plane waves that fade out around 390 eV. r²SCAN's energies are single points at those structures, on a 6×6×6 mesh (interpolated from a coarser one) with that cutoff at 450 eV and a search for lower electronic and magnetic states, and are extrapolated from a smearing of 0.1 eV to none. PBEsol, RPBE and optB86b-vdW gave single points on the coarse mesh, with spin only where r²SCAN has moments and with those structures stretched to each one's own lattice, and take r²SCAN's correction for the mesh.", "search": "The potential found 3 forms and tried 17 paths between them. r²SCAN then made 4 relaxations, screened the saddles that could matter by single points, and made 4 climbing-image elastic bands, from bent starts. No saddle's vibrations were calculated. The search allows one vacancy, within 4.6 Å of the guest, and at most one host atom on a wrong site, so it leaves out clusters of vacancies. This is diffusion through the perfect lattice, while in a real film grain boundaries are often much faster.", "definitions": "The migration barrier is the highest saddle of the lowest path found on which the guest can travel without end, over the defect's lowest form. The pair has to travel as a whole, so the vacancy must also get round the guest, or leave it and come back. A binding energy is positive where the two attract. The activation energies are the highest saddle over the lone guest on its site, with and without the cost of making the vacancy, and hold at low temperature while few guests are paired. But where a vacancy costs less than the binding energy, most guests on these sites are paired in equilibrium, so the one with equilibrium vacancies counts from the pair, and equals the migration barrier. Clusters aren't allowed for. A guest that prefers another sort of site has to pay that difference too. A removed host atom joins the host. A relaxation volume is by how much the defect would swell a free crystal, and directions are on the conventional cell's three axes.", "known_errors": "Against measurements, the main method's activation energies were 7% off on average (0.23 eV, and at worst 32% too low, for Pt in Pt) for self-diffusion in 9 metals, and 6% off on average (0.22 eV, and at worst 17% too high, for Al in Zr) for 14 solutes in Ni, W, Ti and Zr. Differences between guests in one host were off by 0.28 eV, which is 74% of their mean size, and 10 of the 11 over 0.3 eV had the right sign. That misses our mark for the differences. The barrier wasn't checked apart from the other terms. In tests, a final mesh 1.6 times as dense moved 9 barriers by 0.01 eV on average (0.4% of their size, and 0.03 eV at most), and 21 vacancies' formation energies by 0.03 eV on average (1.4% of their size, and 0.13 eV at most). Cells of twice the size moved 14 barriers by 0.09 eV on average (3.0% of their size, and 0.39 eV at most), and 12 vacancies' formation energies by 0.07 eV on average (2.3% of their size, and 0.29 eV at most). VASP in our DFT code's place moved 7 barriers by 0.01 eV on average (0.3% of their size, and 0.02 eV at most), and 4 vacancies' formation energies by 0.01 eV on average (0.3% of their size, and 0.02 eV at most). The search can miss a lower path or form. Of 53 routes that a test searched again, twice as hard and with other potentials, 4 ended with a saddle or a resting form over 0.1 eV lower, and 2 with one that much higher, by up to 23% of the barrier. Binding energies are less sure in proportion. The denser mesh moved 7 of them by 0.03 eV on average (9% of their size, and 0.06 eV at most), and the larger cells moved 10 by 0.04 eV (10%, and 0.14 eV at most).", "host": {"name": "Cu", "structure": "face-centred cubic", "space_group": "Fm-3m (225)", "r²SCAN lattice constants, Å": [3.576, 3.576, 3.576], "r²SCAN bulk modulus, GPa": 162, "supercell": "108 sites, at least 10.73 Å from their images"}, "values": {"migration barrier, eV": {"r²SCAN": 0.77, "PBEsol": 0.79, "RPBE": 0.65, "optB86b-vdW": 0.71}, "vacancy's formation energy, eV": {"r²SCAN": 1.16, "PBEsol": 1.25, "RPBE": 0.96, "optB86b-vdW": 1.14}, "activation energy with equilibrium vacancies, eV": {"r²SCAN": 1.87, "PBEsol": 1.95, "RPBE": 1.57, "optB86b-vdW": 1.78}, "binding energy of the lowest pair, eV": {"r²SCAN": 0.05, "PBEsol": 0.09, "RPBE": 0.04, "optB86b-vdW": 0.07}, "activation energy at a fixed concentration of vacancies, eV": {"r²SCAN": 0.71, "PBEsol": 0.7, "RPBE": 0.6, "optB86b-vdW": 0.64}, "r²SCAN binding energy of a pair 4.38 Å apart, partly with the quicker settings, eV": 0.03, "the path's highest hop that moves the guest": {"in which": "the guest moves 2.39 Å", "its top over the lowest pair, eV": {"r²SCAN": 0.67, "PBEsol": 0.6, "RPBE": 0.57, "optB86b-vdW": 0.56}}, "directions": "That barrier is for travel in all three dimensions.", "agreement": "r²SCAN, PBEsol, RPBE and optB86b-vdW put the migration barrier from 0.65 to 0.79 eV, a spread of 18% of r²SCAN's value."}, "rates": {"about": "Each is log₁₀ of a rate in s⁻¹, as ν exp(−E/kT) with that functional's energy. ν is 3.1 THz, the frequency in a sine-shaped well of the limiting hop's r²SCAN height, length and mass. That leaves out the entropy and the number of equivalent hops, which can add two or more decades, and an error of 0.1 eV is 0.75 decades at 400 °C.", "one pair's passages over the highest saddle": {"100 °C": {"r²SCAN": 2.1, "PBEsol": 1.9, "RPBE": 3.8, "optB86b-vdW": 2.9}, "400 °C": {"r²SCAN": 6.8, "PBEsol": 6.6, "RPBE": 7.7, "optB86b-vdW": 7.2}, "800 °C": {"r²SCAN": 8.9, "PBEsol": 8.8, "RPBE": 9.5, "optB86b-vdW": 9.2}}, "one guest atom's, with equilibrium vacancies": {"100 °C": {"r²SCAN": -12.8, "PBEsol": -13.9, "RPBE": -8.7, "optB86b-vdW": -11.6}, "400 °C": {"r²SCAN": -1.5, "PBEsol": -2.1, "RPBE": 0.7, "optB86b-vdW": -0.9}, "800 °C": {"r²SCAN": 3.7, "PBEsol": 3.3, "RPBE": 5.1, "optB86b-vdW": 4.1}}}, "the lowest form, in r²SCAN": {"form": "The guest is on a site of Cu, 0.07 Å from its centre. Empty site: Cu (2.5 Å from the guest).", "guest's nearest atoms' distances, Å": {"Cu": [2.51, 2.51, 2.51, 2.51, 2.53, 2.53, 2.57, 2.57, 2.57, 2.57, 2.59]}, "guest's Bader charge, e": 1.7, "guest's Bader volume, Å³": 7.2, "guest's moment, μB": 0.0, "relaxation volume, Å³": -1.2, "atoms around the guest (x y z from it, Å)": "Cu 1.75 -1.80 -0.03; Cu -0.03 -1.80 1.75; Cu -0.03 1.80 1.75; Cu 1.75 1.80 -0.03; Cu -1.83 0.00 1.75; Cu 1.75 0.00 -1.83; Cu -0.04 -1.79 -1.84; Cu -1.84 -1.79 -0.04; Cu -0.04 1.79 -1.84; Cu -1.84 1.79 -0.04; Cu -1.83 0.00 -1.83"}, "the highest saddle, in r²SCAN": {"on a hop in which": "an atom of Cu moves 2.46 Å", "that atom's nearest atoms' distances, Å": {"Cu": [2.34, 2.34, 2.34, 2.35, 2.72, 2.73, 2.73], "Al": [2.7]}, "guest's nearest atoms' distances, Å": {"Cu": [2.48, 2.5, 2.5, 2.54, 2.56, 2.57, 2.58, 2.58, 2.59, 2.59, 2.63, 2.7]}, "guest's Bader charge, e": 1.7, "guest's Bader volume, Å³": 7.0, "guest's moment, μB": 0.0, "relaxation volume, Å³": 0.5, "atoms around the guest (x y z from it, Å)": "Cu -1.77 0.00 1.74; Cu 1.73 1.81 -0.07; Cu 1.73 -1.81 -0.07; Cu 1.72 0.00 -1.87; Cu -0.09 -1.95 1.66; Cu -0.09 1.95 1.66; Cu -1.86 -1.79 -0.10; Cu -1.86 1.79 -0.10; Cu -0.06 1.78 -1.88; Cu -0.06 -1.78 -1.88; Cu -1.84 0.00 -1.88; Cu 0.83 0.00 2.57; Cu 3.47 0.00 -0.07"}, "path": {"about": "Energies here are r²SCAN's with the quicker settings, over form A, which is the lowest with the final ones. These hops can be repeated without end, and each round advances the guest by 1.79 Å along [0 1 0] on average.", "forms": {"A": {"energy, eV": 0.0, "form": "The guest is on a site of Cu, 0.07 Å from its centre. Empty site: Cu (2.5 Å from the guest)."}, "B": {"energy, eV": -0.01, "form": "The guest is on a site of Cu, 0.01 Å from its centre. Empty site: Cu (3.6 Å from the guest)."}}, "hops": [{"from": "B", "to": "A", "in which": "an atom of Cu moves 2.46 Å", "top, eV": 0.77}, {"from": "A", "to": "A", "in which": "the guest moves 2.39 Å", "top, eV": 0.72}, {"from": "A", "to": "B", "in which": "an atom of Cu moves 2.46 Å", "top, eV": 0.77}]}, "run_times": ["r²SCAN relaxation of the perfect supercell, in our DFT code (108 atoms): 44 s on 16 vCPUs (AMD EPYC).", "r²SCAN single points at the full cutoff, on the fine mesh with a search for lower electronic states, and on the coarse mesh, in our DFT code, 8 runs (107 to 108 atoms): 1,028 to 1,829 s each on 16 vCPUs (AMD EPYC).", "single points in PBEsol, RPBE, optB86b-vdW, in our DFT code, 4 runs (107 to 108 atoms): 155 to 1,200 s each on 8 vCPUs (AMD EPYC).", "relaxations of a reference crystal or molecule in each functional, in our DFT code, 4 runs (1 to 4 atoms): 5 to 12 s each on 8 vCPUs (AMD EPYC).", "a search for forms and paths with the learned potential PET-MAD-S 1.6, which only proposes structures (107 atoms): 351 s on 8 vCPUs (AMD EPYC).", "a stretch of the search for the lowest path, which is many r²SCAN relaxations and elastic bands, in our DFT code (107 atoms): 869 s on 16 vCPUs (AMD EPYC).", "a search for single sites' forms with the learned potential PET-MAD-S 1.6, which only proposes structures, 2 runs (107 to 108 atoms): 56 to 131 s each on 4 vCPUs (AMD EPYC, Intel Xeon).", "r²SCAN relaxations of one site, in our DFT code, 2 runs (107 to 108 atoms): 48 to 53 s each on 8 vCPUs (AMD EPYC)."]}